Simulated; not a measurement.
{"formula": "C", "space_group": "Fd-3m", "property": "point defect", "of": {"defect": "interstitial Cr"}, "method": {"name": "r²SCAN supercell at one k-point, searched from several starting structures in PBEsol, corrected for its size, and set against HSE06's band edges, with the energies of the states that are stable or nearly so from a larger supercell of 280 atoms", "program": "VASP 6.6.1, with our DFT code for the band edges and the permittivity, and pydefect 0.10.1 for the correction", "known_error": "Twenty-nine levels of Ti to Cu, nearly all in tetrahedral semiconductors, were 0.2 eV from measured ones on average, but both in gaps of over 3.5 eV were 0.8 too high; formation energies were 0.5 eV off for Schottky and Frenkel pairs, nearly all in halides, and a like calculation of neutral oxygen vacancies was 0.8 eV off; those tests had no larger supercell."}, "notes": ["The remaining notes are on the crystal's structure and ground state.", "A real form can lie above another if it is made at high pressure or temperature. DFT can also misrank two forms, as r²SCAN puts rutile above anatase, and hcp Co above bcc.", "The gap in r²SCAN is typically 20 to 30% too narrow, by our tests."], "caution": "Some of these results are doubtful; see the notes after them.", "structure": {"origin_choice": 2, "cell": {"a": 3.56}, "sites": [["C", "8a", 0.125, 0.125, 0.125]], "relaxed_in": "r²SCAN", "starting_structure": "a measured one from the Crystallography Open Database"}, "values": {"host_band_gap_eV": 5.3, "stable_charges": [2, 1, 0, -1, -2], "transition_levels": [{"charges": "+2/+1", "above_valence_band_eV": 0.61, "below_conduction_band_eV": 4.7}, {"charges": "+1/0", "above_valence_band_eV": 1.33, "below_conduction_band_eV": 3.97}, {"charges": "0/-1", "above_valence_band_eV": 3.8, "below_conduction_band_eV": 1.5}, {"charges": "-1/-2", "above_valence_band_eV": 5.25, "below_conduction_band_eV": 0.06}], "formation_energy_with_fermi_level_at_valence_band_top_eV": {"+2": 13.48, "+1": 14.09, "0": 15.42, "-1": 19.22, "-2": 24.47}, "formation_energy_with_fermi_level_in_mid_gap_eV": 15.42, "growth_for_these_energies": {"favours_the_defect": "most", "chemical_potentials_from_elements_at_0_K_eV": {"Cr": -0.01}, "in_equilibrium_with": ["the phases into which the crystal would decompose, in its place", "elemental C", "solid Cr₃C₂ from the Materials Project"]}, "unpaired_electrons": {"+2": 0, "+1": 1, "0": 0, "-1": 1, "-2": null}, "capture_of_a_carrier": {"charge_before": -1, "captures": "hole", "zero_phonon_line_eV": 3.8, "relaxation_energy_eV": 0.14, "mean_phonon_energy_meV": 120, "huang_rhys_factor": 1.1, "classical_barrier_to_nonradiative_capture_eV": 24.72, "emission_peak_if_radiative_eV": 3.66, "emission_width_at_300_K_eV": 0.3}}, "ground_state": {"method": "r²SCAN", "program": "our DFT code", "energy_above_hull_meV_per_atom": 113, "magnetic_order": "none"}, "notes_on_the_results": {"notes": ["Charges from +4 to −4 were calculated, in a supercell of 128 atoms whose images lie 10.1 Å apart. There, at one mean-value k-point, away from Γ, VASP relaxed 23 defect structures with PBEsol, and then, with r²SCAN, the best at each charge that the defect held. A relaxation stops, often at its first step in the second functional, once it is predicted to gain under 4 meV more in the first or 8 meV in the second, and that gain is counted. One that runs out of steps may have up to 50 meV left. The size correction (after Kumagai and Oba) uses a static permittivity of 5.8.", "Aligned by the mean electrostatic potential, HSE06's valence-band top lies 0.60 eV below r²SCAN's, and its conduction-band bottom 0.38 eV above r²SCAN's, whose gap is 4.32 eV with the supercell's settings. Unless it is said below, a deep level stays put while those edges move, so its depth changes by that edge's shift.", "With r²SCAN, VASP also relaxed the states that are stable or nearly so in a larger supercell, of 280 atoms whose images lie 12.8 Å apart, and corrected them likewise. That changed their energies by −0.26 eV at +2, −0.24 eV at +1, −0.23 eV at 0, −0.30 eV at −1 and −0.46 eV at −2. The results include those changes, while the structures, the relaxation that follows a capture and any other state's energy are the first cell's. Counting from the valence-band top, the first cell alone gave (+2/+1) at 0.58 eV; (+1/0) at 1.32 eV; (0/−1) at 3.87 eV. A still larger cell might move (−1/−2) and the formation energy by up to as much again, either way.", "At a charge of +2, it has 10 C at 1.74 to 2.01 Å. At a charge of +1, with one unpaired electron and 62% of the atoms' spin on one Cr, it has 10 C at 1.73 to 2.02 Å. At a charge of 0, it has 10 C at 1.72 to 2.01 Å. At a charge of −1, with one unpaired electron and 51% of the atoms' spin on one Cr, it has 10 C at 1.76 to 2.04 Å. At a charge of −2, it has 10 C at 1.76 to 2.03 Å.", "These energies put the crystal 113 meV per atom above its competing phases of other formulas, so it is taken as level with them, which narrows the chemical potentials' range or fixes them. From its element at 0 K, whatever else that would form, it costs 0.01 eV less.", "At a charge of −1 the defect can capture a hole from the valence-band top, which frees 3.80 eV. The atoms then move, by 0.6 amu^½ Å in mass-weighted distance, and give 0.14 eV to phonons, so the emission peaks at 3.66 eV. By the forces that set off that motion, the phonons' mean energy is 120 meV, and so the Huang–Rhys factor is 1.1. That makes the band 0.30 eV wide at half its height in the cold, and 0.30 eV at 300 K. The two states' parabolas cross 24.7 eV up, which is the classical barrier to capture without light. Any error in HSE06's gap passes into these energies. Stiff modes rule the phonons' mean energy, so the Huang–Rhys factor is a lower bound. This isn't the light of a transition within Cr's own d or f shells, which wasn't calculated. In our tests in GaN, this method's emission peaks were 0.15 to 0.9 eV too low.", "Where Cr has a partly filled d or f shell, its levels are less sure, since r²SCAN misplaces such a shell. The spin isn't settled, since in the first supercell, with two unpaired electrons the charge of −2 lies only about 0.03 eV higher than with none. That near the conduction-band bottom, and at so high a charge, (−1/−2) may not lie in the gap at all, given the error of the correction for the cell's size.", "With the Fermi level at the valence-band top, the formation energy is 31.28 eV at a charge of −3 and 39.32 eV at −4. By these runs those charges are never stable, and in a larger cell the defect may not keep them.", "No growth is in equilibrium with so unstable a crystal. Its own atoms' chemical potentials are on average 0.11 eV higher than those that are used, and one element's may be many times that, which would shift the formation energies, but not the levels.", "The size correction reaches 1.9 eV in the first supercell, so the energy at a charge of +2 is less sure. The level (−1/−2) lies inside r²SCAN's own conduction band, and would leave the gap if it moved with that edge to HSE06's. Only its likeliest places were calculated, so a lower one may have been missed. Only the nearest neighbours are listed, so longer bonds may be left out. HSE06 often makes so wide a gap too narrow, by a few tenths of an eV or, in the widest, by over 2 eV, so levels may lie further from one edge or both than is given, and one just inside the true gap may be missed. The edges' error also passes into the formation energies of charged states, and of those with a shallow or localised carrier.", "The functionals r²SCAN, HSE06 and DD-RSH-CAM agree that this defect can turn positive (a donor level) or negative (an acceptor level), but not on its charges: in r²SCAN it is stable at a charge of +2, +1, 0, −1 and −2; in HSE06 and DD-RSH-CAM at +2, +1, 0 and −1. A level counts here however deep it is, and needn't dope the crystal. Of the levels that can be compared, (+2/+1) differs most: r²SCAN, HSE06 and DD-RSH-CAM put it 12%, 7% and 8% of the way up their gaps, and differ by 5% of the gap. These results aren't independent: each hybrid starts from r²SCAN's structures and spins and tries no other charge, and r²SCAN takes HSE06's band edges.", "Across a series of dopants between the atoms in this crystal, r²SCAN, HSE06 and DD-RSH-CAM mostly agree on the trend of the levels that all three give as values. Among 16 dopants, 144 pairs of those levels have the same charges and lie at least 5% of the gap apart in some functional, and all three put 138 of these pairs in the same order. That leaves out any level that one of them doesn't settle, on which they may agree less. On whether a dopant can turn positive, negative, both or neither anywhere in the gap, they agree for 16 of the 16 whose stable charges all three give.", "The remaining notes are on the crystal's structure and ground state.", "Another structure of this formula, a measured one (COD 1200018) in space group R-3m, whose strongest bonds, judged by their lengths, form layers, lies 113 meV per atom below the crystal."]}, "run_times": {"this_property": ["Our DFT code, r²SCAN single point (2 atoms, 9×9×9 k-mesh): 3 s on 4 vCPUs (AMD EPYC).", "Our DFT code, HSE06 single point with band energies (2 atoms, 432 k-points, bands at 2 k-points): 3 s on 16 vCPUs (Intel Xeon).", "Our DFT code, r²SCAN single point with band energies (2 atoms, 12×12×12 k-mesh, bands at 4 k-points): 2 s on 4 vCPUs (AMD EPYC).", "Our DFT code, r²SCAN DFPT Γ-point phonons, permittivity and Born charges with their ground state (2 atoms, 9×9×9 k-mesh, further k-points of its own for the field's response): 4 s on 4 vCPUs (AMD EPYC).", "pydefect, finite-size charge corrections, 34 runs: 2 to 4 s each on 4 vCPUs (AMD EPYC), summing to 97 s.", "Its runs, timed or not, include those on the perfect crystal, and any on an element, but not those behind its hull of competing phases."]}}